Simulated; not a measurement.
{"formula": "BaSrAu2P2", "space_group": "P-3m1", "property": "Bader charges", "method": {"name": "r²SCAN, with Bader's analysis of the density", "program": "our DFT code", "known_error": "In our tests on over 100 crystals, our DFT code's and VASP's mean charges of an element differed by 0.01 e in the median, and by about 0.3 e at most, in perchlorates, where our DFT code's match a calculation with all the electrons."}, "notes": ["A Bader charge is not an oxidation state: in a salt it's usually smaller, and in an alloy it also counts how the atoms share the space.", "Our own script averages the atoms' charges, and gives any maximum of the density on a bond between two like atoms of a non-metal or metalloid to those atoms.", "Electrons between the atoms, as in an electride, count as an atom's unless the density has a maximum there.", "The values leave out spin–orbit coupling."], "values": {"mean_charges_e": {"Ba": 1.37, "Sr": 1.48, "Au": -0.59, "P": -0.84}, "mean_basin_volumes_Å3": {"Ba": 25.7, "Sr": 18.3, "Au": 26.3, "P": 25.0}}, "structure": {"cell": {"a": 4.387, "c": 8.793}, "sites": [["Ba", "1a", 0, 0, 0], ["Sr", "1b", 0, 0, 0.5], ["Au", "2d", "1/3", "2/3", 0.2638], ["P", "2d", "1/3", "2/3", 0.7403]], "relaxed_in": "r²SCAN", "starting_structure": "a calculated one from the Open Quantum Materials Database"}, "ground_state": {"method": "r²SCAN", "program": "our DFT code", "energy_above_hull_meV_per_atom": 1, "magnetic_order": "none"}, "run_times": {"this_property": ["Our DFT code, r²SCAN single point with Bader charges (6 atoms, 726 k-points): 13 s on 4 vCPUs (AMD EPYC)."]}}